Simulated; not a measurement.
{"formula": "CoHfTe2", "space_group": "Cmce", "property": "relaxed structure and formation energy", "method": {"name": "r²SCAN+rVV10", "program": "dft", "known_error": "On layered crystals in our tests, it missed measured formation enthalpies by 0.08 eV per atom and volumes by 1.9% on average. Its competing phases and elements may have used any of our builds. Put on one zero, their energies agreed within 0.13 meV per atom in nine of ten, but about one magnetic run in fifty ended in another state."}, "notes": ["A learned potential took the relaxation's first steps, and DFT finished it. No distortion of lower symmetry was looked for, except any that an order of spins or orbitals brings, so the crystal may be unstable against one.", "The values with spin–orbit coupling rest on a further run, with no atom moved and the spins started along c. All the others leave it out.", "The hull is built from a list of measured and predicted phases of these elements, in the same method. Most of those were relaxed by a learned potential and then loosely by DFT, which in a few left the potential's cell as it was.", "In our tests the cohesive energies of 22 transition metals missed by 0.4 eV per atom on average, and a compound carries its elements' errors in proportion.", "The states at the Fermi level are averaged over about 0.1 eV.", "A label such as Te1 counts that element's sites, in the structure's order.", "Our list of phases has no other structure of this formula, so none was compared.", "r²SCAN+rVV10 can give a metal moments that are too large, or that the real one lacks, and can choose the wrong order.", "r²SCAN puts the magnetic metals Cr, Fe and Co too low in energy beside many of their compounds, so this crystal's energy above the hull may be too high."], "caution": "Some of these results are doubtful; see the notes after them.", "values": {"formation_energy_eV_per_atom": -0.589, "energy_above_hull_meV_per_atom": 146, "cohesive_energy_eV_per_atom": 4.76, "band_gap_eV": 0.0, "states_at_fermi_level_per_eV_per_atom": 0.22, "unenhanced_sommerfeld_coefficient_mJ_per_K2_per_mol_of_atoms": 0.52, "density_g_per_cm3": 8.5, "volume_Å3_per_atom": 24.06, "magnetic_order": "antiferromagnetic", "kind_of_order_is_decided_in_this_method": false, "net_moment_μB_per_formula_unit": 0.0, "formation_energy_with_spin_orbit_eV_per_atom": -0.585, "band_gap_with_spin_orbit_eV": 0.0, "states_at_fermi_level_with_spin_orbit_per_eV_per_atom": 0.23, "dimensions_of_bonding": 2, "is_polar": false, "nearest_neighbours_Å": {"Co–Te": 2.53, "Co–Hf": 2.66}, "neighbours": {"Co": "4 Te (1 at 2.53, 2 at 2.58 and 1 at 2.62 Å), 1 Co at 2.66 Å and 4 Hf (2 at 2.66 and 2 at 2.94 Å)", "Hf": "4 Co (2 at 2.66 and 2 at 2.94 Å), 6 Te (2 at 2.90, 2 at 2.92 and 2 at 3.19 Å) and 3 Hf (2 at 3.33 and 1 at 3.35 Å)", "Te1": "2 Co at 2.58 Å (108° apart) and 2 Hf at 2.90 Å", "Te2": "2 Co at 2.53 and 2.62 Å (62° apart) and 4 Hf (2 at 2.92 and 2 at 3.19 Å)"}, "lowest_mixture_of_other_formulas": [{"formula": "HfTe2", "space_group": "P-3m1", "share_of_atoms": 0.75, "formation_energy_eV_per_atom": -0.981, "structure_is_from": "the Materials Project"}, {"formula": "Co", "share_of_atoms": 0.25}], "energy_above_that_mixture_meV_per_atom": 146}, "structure": {"cell": {"a": 7.955, "b": 14.804, "c": 6.539}, "sites": [["Co", "8f", 0, 0.0586, 0.1541], ["Hf", "8d", 0.2896, 0, 0], ["Te", "8e", 0.25, 0.1608, 0.25], ["Te", "8f", 0, 0.1091, 0.7695]], "relaxed_in": "r²SCAN+rVV10", "before_relaxation": {"source": "a calculated one from the Alexandria database", "space_group": "Cmce", "cell": {"a": 7.999, "b": 15.474, "c": 6.57}, "sites": [["Co", "8f", 0, 0.0556, 0.1559], ["Hf", "8d", 0.2905, 0, 0], ["Te", "8e", 0.25, 0.1549, 0.25], ["Te", "8f", 0, 0.106, 0.7726]]}}, "notes_on_the_results": {"notes": ["Through its 4 Te, Co shares faces with 2 Hf, edges with 1 Co and 2 Hf, and corners with 2 Co (Co–Te–Co 108°) and 2 Hf. Through its 6 Te, Hf shares faces with 2 Co and 2 Hf, edges with 2 Co and 2 Hf, and corners with 2 Co and 4 Hf (Hf–Te–Hf 115°).", "The strongest bonds, judged by their lengths, form layers, and the shortest contact between those is Te–Te at 3.95 Å.", "The formation energy is relative to ferromagnetic fcc Co (lower in r²SCAN+rVV10 than its usual form), hcp Hf and trigonal Te.", "The magnetic order is undecided, since the lowest states are too close to rank with confidence.", "It has no gap, as the valence and conduction bands overlap, by at least 0.29 eV.", "With spin–orbit coupling it has no gap, as the valence and conduction bands overlap by at least 0.18 eV. Without it there is none, as they overlap by at least 0.29 eV. The two overlaps come from different k-points, so a change in them needn't all be the coupling's."]}, "run_times": {"relaxation_and_ground_state": ["The learned potential PET-OMat, first guess at the structure, which DFT may not use (16 atoms): 12 s on 4 vCPUs (AMD EPYC).", "r²SCAN+rVV10 single point, 2 runs (16 atoms): 31 s (90 k-points, light settings) and 56 s (36 k-points, spin-polarised) on 4 vCPUs (Intel Xeon).", "r²SCAN+rVV10 single point, 22 runs (spin-polarised, light settings): from 18 s (16 atoms, 90 k-points) to 97 s (64 atoms, 24 k-points) on 16 vCPUs (Intel Xeon), summing to 15 min.", "r²SCAN+rVV10 relaxation, 3 runs (spin-polarised): from 78 s (16 atoms, 96 k-points, 7 steps) to 3.5 min (32 atoms, 120 k-points, 5 steps) on 16 vCPUs (Intel Xeon), summing to 6.5 min.", "r²SCAN+rVV10 single point with band energies, 2 runs (32 atoms, 120 k-points, spin-polarised): 3.7 min (bands at 10 k-points) and 3.8 min (bands at 84 k-points) on 16 vCPUs (Intel Xeon).", "r²SCAN+rVV10 single point with density of states (32 atoms, 30 k-points, 240-point k-mesh for the density of states, spin-polarised): 2.8 min on 16 vCPUs (Intel Xeon).", "r²SCAN+rVV10+SOC single point with density of states (32 atoms, 30 k-points, 240-point k-mesh for the density of states): 10 min on 16 vCPUs (Intel Xeon).", "r²SCAN+rVV10+SOC single point with band energies (32 atoms, 30 k-points, bands at 13 k-points): 5.5 min on 16 vCPUs (Intel Xeon).", "Together these used 13 vCPU-hours."]}}